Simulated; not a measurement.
{"formula": "CoMn2O6", "space_group": "Cmce", "property": "effective masses", "method": {"name": "r²SCAN+U+rVV10 without spin–orbit coupling or phonons, as the bare bands' conductivity masses, averaged over each edge's carriers at 300 K", "program": "The DFT code and BoltzTraP2 26.3.1", "known_error": "We have no test on magnets, whose masses depend strongly on the functional and the U."}, "notes": ["The layers lie in the ab plane.", "A carrier's mass is the harmonic mean over directions.", "The distance to the next band is the least at one k-point, among the states within 0.1 eV of the edge.", "A density-of-states mass is that of one band with both spins which would hold as many carriers.", "The moments are held in their order, which a real crystal may have lost at 300 K. Another order, even of nearly the same energy, can halve or double a heavy mass.", "These masses can depend strongly on the U, and with the same U two codes differed by a quarter in one of our tests. Real carriers in such a crystal may hop as small polarons, which are left out.", "Coordinates of k are in the reciprocal axes of the conventional cell.", "The remaining notes are on the crystal's structure and ground state.", "In our tests on oxides, the gap in r²SCAN with a U missed measured ones by 0.5 eV on average, and was about as often too wide as too narrow.", "r²SCAN+U+rVV10 can choose the wrong magnetic order, or give one to a crystal that really has none."], "caution": "Some of these results are doubtful; see the notes after them.", "structure": {"cell": {"a": 8.548, "b": 4.914, "c": 8.943}, "sites": [["Co", "4a", 0, 0, 0], ["Mn", "8d", 0.3334, 0, 0], ["O", "8f", 0, 0.1693, 0.3946], ["O", "16g", 0.1655, 0.1649, 0.1057]], "relaxed_in": "r²SCAN+U+rVV10 (U = 2.3 eV on Co and 1.7 eV on Mn)", "starting_structure": "a calculated one from the Alexandria database"}, "values": {"electron_mass_mₑ": 1.5, "electron_masses_by_direction_mₑ": {"along a": 1.3, "along c": 1.5, "along b": 1.6}, "electron_mass_within_layers_mₑ": 1.4, "electron_density_of_states_mass_mₑ": 1.4, "effective_density_of_conduction_states_at_300_K_per_cm3": 4.3e+19, "conduction_bottom_at": "near k = (1, 0.27, 0)", "distance_to_the_next_conduction_band_of_its_spin_eV": 0.0, "distance_to_the_conduction_bottom_of_the_other_spin_eV": 0.19, "hole_mass_mₑ": 2.4, "hole_masses_by_direction_mₑ": {"along b": 1.5, "along c": 2.5, "along a": 5.8}, "hole_mass_within_layers_mₑ": 2.3, "hole_density_of_states_mass_mₑ": 3.1, "effective_density_of_valence_states_at_300_K_per_cm3": 1.4e+20, "valence_top_at": "near k = (0, 0.41, 0)", "distance_to_the_next_valence_band_of_its_spin_eV": 0.02, "distance_to_the_valence_top_of_the_other_spin_eV": 0.11}, "ground_state": {"method": "r²SCAN+U+rVV10", "program": "dft", "energy_above_hull_meV_per_atom": 126, "magnetic_order": "ferromagnetic"}, "notes_on_the_results": {"notes": ["HSE06 puts the conduction bottom at Γ, so the electrons' masses may differ from these.", "The remaining notes are on the crystal's structure and ground state.", "Another structure of this formula, one from the Materials Project in space group C2/m, lies 5 meV per atom below the crystal."]}, "run_times": {"this_property": ["r²SCAN+U+rVV10 single point with band energies, 7 runs (18 atoms, 256 k-points, spin-polarised): from 14 s (bands at 1 k-point) to 38 s (bands at 255 k-points) on 16 vCPUs (AMD EPYC), summing to 3.0 min.", "BoltzTraP2, band interpolation and Boltzmann transport (18 atoms, 12 bands, 606 irreducible k-points): 30 s on 4 vCPUs (AMD EPYC).", "Together these used 51 vCPU-minutes."]}}